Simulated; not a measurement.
{"formula": "Cu3Ge", "space_group": "Pmmn", "property": "lattice thermal conductivity", "of": {"temperature_K": 300}, "method": {"name": "the phonons' Boltzmann equation with three-phonon, four-phonon and isotope scattering but none by electrons, and wave-like tunnelling between branches, on forces from r²SCAN", "program": "The DFT code, phono3py 4.13 and FourPhonon 1.3, with our own scripts for the force constants", "known_error": "In our test on six metals, against the lattice's part in published calculations that have the electrons' scattering, three came within 15% and three were about 2 to 4 times too high, and four carbides and nitrides that we checked for their high values were 4 to 9 times too high."}, "notes": ["The conductivity is a mean over directions, for the perfect lattice as it is at 0 K, whether or not that survives to this temperature.", "The force constants were fitted to the forces in 140 randomly displaced supercells, without the long-range forces of Born charges, which need a gap.", "In r²SCAN the crystal has no gap, or one of under 0.1 eV. Heat that electrons carry, which is most of a good metal's, is left out, and so is their scattering of phonons. In our test, InAs, InSb and black phosphorus, whose calculated gaps are under 0.1 eV, came within 13% of their measured conductivities. Cu, TiC and θ-TaN came within 15% of the lattice's part in published calculations that have that scattering, but W was 4 times as high. Al was about 2 to 3.5 times as high as published even without it.", "The strongest bonds set the cubic forces' share, which says little of a loosely held atom.", "The carriers' medians are weighted by the heat that each mode carries, and that of the free path needn't be the product of the other two. These medians follow whichever modes still carry the heat, so more scattering can raise them.", "Branches are counted from the lowest at each wavevector.", "The phonons' mesh has 1,287 wavevectors, and a listed mode's share of the heat is that of all its equivalent wavevectors together. The modes nearest Γ also stand for the longer waves that the mesh misses, so their shares, and those of the lowest frequencies, depend on the mesh.", "Tunnelling between branches is in the conductivity, and is left out of the shares of the heat and of the medians. Tunnelling isn't calculated again for any figure in grains, with one isotope or without four-phonon scattering.", "The grains' walls are taken to scatter every phonon.", "The heat capacity and the diffusivity too are the vibrations' alone.", "The supercells' electrons are smeared by 0.2 eV, which weakens any anomaly that comes from the Fermi surface.", "Wavevectors q are in the reciprocal axes of the conventional cell."], "structure": {"origin_choice": 2, "cell": {"a": 4.166, "b": 5.251, "c": 4.522}, "sites": [["Cu", "2a", 0.25, 0.25, 0.1644], ["Cu", "4e", 0.25, 0.0013, 0.6639], ["Ge", "2b", 0.25, 0.75, 0.1757]], "relaxed_in": "r²SCAN", "starting_structure": "a calculated one from the Materials Project"}, "values": {"conductivity_W_per_m_K": 2.9, "conductivity_by_axis_W_per_m_K": {"a": 3.8, "b": 2.5, "c": 2.5}, "isotopically_pure_conductivity_W_per_m_K": 3.0, "conductivity_in_100_nm_grains_W_per_m_K": 2.5, "lattice_thermal_diffusivity_mm2_per_s": 0.92, "isochoric_heat_capacity_MJ_per_m3_K": 3.2, "heat_carriers": {"median_free_path_nm": 6.3, "median_speed_km_per_s": 2.0, "median_lifetime_ps": 2.9, "percent_of_heat_capacity_that_carries_half_the_heat": 1.9}, "frequency_below_which_heat_is_carried_cm-1": {"50%": 69, "90%": 166}, "percent_of_heat_by_frequency_cm-1": {"0 to 20": 5, "20 to 40": 19, "40 to 60": 19, "60 to 80": 15, "80 to 100": 8, "100 to 120": 5, "120 to 140": 7, "140 to 160": 10, "160 to 180": 8, "over 180": 4}, "percent_of_heat_by_branch": {"1": 16, "2": 19, "3": 29, "4": 2, "5": 2, "6": 1, "7 to 24": 31}, "modes_that_carry_the_most_heat": [{"branch": 3, "at": "q = (1/13, 0, 0)", "equivalent_wavevectors": 2, "frequency_cm-1": 31, "speed_km_per_s": 5.0, "lifetime_ps": 35, "percent_of_heat": 3.6}, {"branch": 3, "at": "q = (1/13, 1/9, 1/11)", "equivalent_wavevectors": 8, "frequency_cm-1": 55, "speed_km_per_s": 4.5, "lifetime_ps": 9.1, "percent_of_heat": 2.6}, {"branch": 3, "at": "q = (1/13, 0, 1/11)", "equivalent_wavevectors": 4, "frequency_cm-1": 44, "speed_km_per_s": 4.8, "lifetime_ps": 15, "percent_of_heat": 2.6}, {"branch": 3, "at": "q = (1/13, 1/9, 0)", "equivalent_wavevectors": 4, "frequency_cm-1": 45, "speed_km_per_s": 4.7, "lifetime_ps": 14, "percent_of_heat": 2.6}, {"branch": 3, "at": "q = (0, 0, 1/11)", "equivalent_wavevectors": 2, "frequency_cm-1": 32, "speed_km_per_s": 4.7, "lifetime_ps": 23, "percent_of_heat": 2.4}, {"branch": 3, "at": "q = (0, 1/9, 0)", "equivalent_wavevectors": 2, "frequency_cm-1": 33, "speed_km_per_s": 4.6, "lifetime_ps": 19, "percent_of_heat": 2.0}, {"branch": 3, "at": "q = (0, 1/9, 1/11)", "equivalent_wavevectors": 4, "frequency_cm-1": 46, "speed_km_per_s": 4.6, "lifetime_ps": 12, "percent_of_heat": 2.0}, {"branch": 2, "at": "q = (1/13, 0, 0)", "equivalent_wavevectors": 2, "frequency_cm-1": 16, "speed_km_per_s": 2.6, "lifetime_ps": 38, "percent_of_heat": 1.0}], "heat_capacity_weighted_anharmonic_linewidth_percent_of_frequency": 3.8, "cubic_forces_at_classical_thermal_displacements_percent_of_harmonic": 24, "four_phonon_percent_of_heat_carrying_phonons_scattering": 14, "tunnelling_percent_of_conductivity": 12}, "ground_state": {"method": "r²SCAN", "program": "dft", "energy_above_hull_meV_per_atom": 15, "magnetic_order": "none"}, "notes_on_the_results": {"notes": ["The conductivity would be 17% higher without four-phonon scattering, and unchanged in the relaxation-time approximation.", "Our own correction for the longest sound waves, which phono3py's mesh samples poorly, gives 9% of the conductivity.", "A separate calculation of its harmonic spectrum, by frozen waves, found no imaginary mode at its own wavevectors."]}, "run_times": {"this_property": ["Drawing of randomly displaced supercells: 1 s on 4 vCPUs (Intel Xeon).", "r²SCAN single point, 144 runs: from 15 s (24 atoms, 48 k-points) to 2.0 min (40 atoms, 112 k-points) on 16 vCPUs, summing to 96 min.", "phono3py and FourPhonon, phonon Boltzmann transport with three-phonon scattering and randomly sampled four-phonon processes, after a fit of force constants to given forces (8 atoms, 1,287 three-phonon q-points): 3.1 min on 16 vCPUs (AMD EPYC).", "Together these used 26 vCPU-hours."]}}